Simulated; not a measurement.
{"formula": "CaCoIn6", "space_group": "P4/mmm", "property": "magnetic moments under pressure", "method": {"name": "r²SCAN, from cells of slightly less and more volume with the shape and atoms relaxed, at 0 K", "program": "dft", "known_error": "In our tests of r²SCAN on three strongly magnetic metals, the net moment's fall with pressure was within 12% of the measured one in two of them, but three times too small in YFe₂, and in 29 crystals whose d ln m/d ln V was 1 or more, another meta-GGA found no magnetic order in half, and typically differed by a factor of two in the rest."}, "notes": ["The remaining notes are on the crystal's structure and ground state.", "r²SCAN puts the magnetic metals Cr, Fe and Co too low in energy beside many of their compounds, so one that has been made can seem unstable, most of all where that element is among its competing phases."], "caution": "The crystal's structure or ground state is in some doubt; see the notes after the results.", "values": {"log_moment_slope_with_log_volume": 6.97, "hydrostatic_bulk_modulus_GPa": 53.3}, "structure": {"cell": {"a": 4.44, "c": 9.842}, "sites": [["Ca", "1a", 0, 0, 0], ["Co", "1b", 0, 0, 0.5], ["In", "2h", 0.5, 0.5, 0.1416], ["In", "4i", 0, 0.5, 0.3462]], "relaxed_in": "r²SCAN", "starting_structure": "a guess, made by putting other elements into a known structure and scaling its cell"}, "ground_state": {"method": "r²SCAN", "program": "dft", "energy_above_hull_meV_per_atom": 76, "magnetic_order": "antiferromagnetic"}, "notes_on_the_results": {"notes": ["With 2% less and more volume (steps of 0.02 in ln V), and the shape and atoms relaxed, in the same magnetic order, the pressure changes by +1.12 and −1.01 GPa, which is a bulk modulus of 53.3 GPa. Each 1% of volume changes a by 0.34% and c by 0.31%.", "The integral of the spin density's size, which is 0.15 μB per atom, changes by −15.40% when squeezed and by +12.46% when stretched, so d ln m/d ln V is 6.97.", "The remaining notes are on the crystal's structure and ground state.", "Only some starts reach its moments, and DFT often gives such a metal moments that the real one lacks, so this one's may not be real."]}, "run_times": {"this_property": ["r²SCAN relaxation in a fixed cell, 7 runs (16 atoms, 243 k-points, spin-polarised): from 26 s (2 steps) to 64 s (4 steps) on 16 vCPUs (Intel Xeon), summing to 5.3 min."]}}